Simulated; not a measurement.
{"formula": "YBiMg2O6", "space_group": "R3", "property": "Pockels effect", "method": {"name": "r²SCAN perturbation theory for χ⁽²⁾, the Raman tensors, the Born charges and the vibrations at Γ, in a clamped cell at 0 K and at low optical frequency", "program": "The DFT code, with our own scripts for combining those by Veithen, Gonze and Ghosez's formula", "known_error": "In our tests on ten bulk crystals with gaps over 1.5 eV in r²SCAN, a main entry was typically 16% from the measured one and 0.6 to 1.3 times it, but three or four times off against films of AlN and GaN, and other entries were rougher."}, "notes": ["r is in Voigt's notation, with x along a and z along c. Symmetry gives the entries that aren't listed, and all change sign in the inverted crystal.", "Each largest value is over all polarisations of the light and directions of the field. The field's sense, which isn't given, is the one that makes r positive, and its parts' signs follow that.", "A field E changes the refractive index n by −n³rE/2.", "Where a cation has a lone pair, as Pb, Bi and Sn can, r²SCAN can greatly overstate the polar distortion, as it did in PbTiO₃ and Sn₂P₂S₆.", "The tests that give the known error had no compound of Bi.", "The values leave out spin–orbit coupling.", "The remaining notes are on the crystal's structure and ground state.", "The gap in r²SCAN is typically 20 to 30% too narrow, by our tests."], "values": {"largest_r_pm_per_V": 5.44, "largest_n3r_pm_per_V": 47.9, "largest_n3r_over_the_permittivity_along_the_field_pm_per_V": 3.64, "of_the_largest_r": {"light_polarised": "at θ = 85° from z and φ = −33° from x", "field": "at θ = 33° from z and φ = −8° from x", "electrons_part_pm_per_V": 1.72, "ions_part_pm_per_V": 3.73, "clamped_permittivity_along_the_field": 13.3, "vibrations_that_give_most": [{"frequency_cm-1": 227, "part_pm_per_V": 3.19, "kinetic_energy": "51% on O, 22% on Mg, 14% on Bi and 13% on Y"}, {"frequency_cm-1": 482, "part_pm_per_V": -1.5, "kinetic_energy": "91% on O"}, {"frequency_cm-1": 299, "part_pm_per_V": 1.27, "kinetic_energy": "74% on Mg and 24% on O"}]}, "of_the_largest_n3r_over_the_permittivity": {"light_polarised": "at θ = 84° from z and φ = −29° from x", "field": "at θ = 41° from z and φ = −14° from x", "refractive_index": 2.065, "r_pm_per_V": 5.38, "electrons_part_pm_per_V": 1.91, "ions_part_pm_per_V": 3.48, "clamped_permittivity_along_the_field": 13.0, "vibrations_that_give_most": [{"frequency_cm-1": 227, "part_pm_per_V": 2.83, "kinetic_energy": "51% on O, 22% on Mg, 14% on Bi and 13% on Y"}, {"frequency_cm-1": 482, "part_pm_per_V": -1.33, "kinetic_energy": "91% on O"}]}, "r_pm_per_V": {"r13": -4.64, "r22": -2.61, "r33": 2.35, "r51": -1.16, "r11": -0.78, "r41": 0.52}, "electrons_parts_pm_per_V": {"r13": -0.77, "r22": -1.74, "r33": 2.17, "r51": -0.81, "r11": -0.82, "r41": 0.0}, "ions_parts_pm_per_V": {"r13": -3.87, "r22": -0.87, "r33": 0.18, "r51": -0.35, "r11": 0.04, "r41": 0.52}, "refractive_indices_for_light_polarised": {"across c": 2.066, "along c": 2.012}}, "structure": {"cell": {"a": 5.406, "c": 14.452}, "sites": [["Y", "3a", 0, 0, 0], ["Bi", "3a", 0, 0, 0.4885], ["Mg", "3a", 0, 0, 0.2814], ["Mg", "3a", 0, 0, 0.7844], ["O", "9b", 0.0056, 0.3105, 0.884], ["O", "9b", 0.028, 0.635, 0.0545]], "relaxed_in": "r²SCAN", "starting_structure": "a calculated one from the Alexandria database"}, "ground_state": {"method": "r²SCAN", "program": "dft", "energy_above_hull_meV_per_atom": 25, "magnetic_order": "none"}, "notes_on_the_results": {"notes": ["The electrons' response keeps r²SCAN's own gap, which is about 2.4 eV on its k-mesh, though a mesh can miss the band edges. The cell is clamped, as above its acoustic resonances, so the part that a piezoelectric strain adds is left out.", "The product n³r is largest for about the same light and field as r."]}, "run_times": {"this_property": ["r²SCAN DFPT Raman tensors and χ⁽²⁾ with their ground state (10 atoms, 5×5×5 k-mesh, further k-points of its own for the field's response): 92 s on 16 vCPUs (AMD EPYC).", "r²SCAN DFPT Γ-point phonons, permittivity and Born charges with their ground state (10 atoms, 5×5×5 k-mesh, further k-points of its own for the field's response): 26 s on 16 vCPUs (AMD EPYC).", "Together these used 31 vCPU-minutes."]}}